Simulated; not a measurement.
{"formula": "Ti2MoMn", "space_group": "P4/mmm", "property": "electric field gradients and quadrupole couplings", "method": {"name": "r²SCAN", "program": "dft", "known_error": "In our tests on 74 crystals, none a known magnet or with a U, 83 quadrupole couplings lay typically 10% from the measured ones, but small ones can be far off, and in four salts with nearly degenerate d orbitals Fe's Mössbauer splittings were mostly 1.6 to 3 times too large."}, "notes": ["The gradients are for atoms at rest. Vzz is the tensor's principal value of largest size. A coupling is the size of eQVzz/h, for the isotope's tabulated quadrupole moment Q (Stone, IAEA, INDC(NDS)-0833, 2021).", "The gradients are those of the magnetic state, whose order, uneven filling of the orbitals or slight distortion can give a site a gradient or an asymmetry that the structure's symmetry forbids. Where it makes a site's atoms differ, the largest is given. An NQR line leaves out the hyperfine field of that order, which would split it.", "The remaining notes are on the crystal's structure and ground state.", "r²SCAN can give a metal moments that are too large, or that the real one lacks, and can choose the wrong order."], "caution": "Some of these results are doubtful; see the notes after them.", "structure": {"cell": {"a": 3.185, "c": 6.178}, "sites": [["Ti", "2g", 0, 0, 0.2414], ["Mo", "1c", 0.5, 0.5, 0], ["Mn", "1d", 0.5, 0.5, 0.5]], "relaxed_in": "r²SCAN", "starting_structure": "a calculated one from the Alexandria database"}, "values": {"sites": {"Ti": {"Vzz_1e21_V_per_m2": 0.57, "asymmetry": 0.0, "isotope": "49Ti", "quadrupole_coupling_size_MHz": 3.4, "highest_NQR_line_MHz": 0.728}, "Mo": {"Vzz_1e21_V_per_m2": 2.93, "asymmetry": 0.0, "isotope": "95Mo", "quadrupole_coupling_size_MHz": 1.56, "highest_NQR_line_MHz": 0.468}, "Mn": {"Vzz_1e21_V_per_m2": -1.73, "asymmetry": 0.0, "Vzz_axis": "along c (towards a neighbouring Mo)", "isotope": "55Mn", "quadrupole_coupling_size_MHz": 13.8, "highest_NQR_line_MHz": 4.14}}}, "ground_state": {"method": "r²SCAN", "program": "dft", "energy_above_hull_meV_per_atom": 28, "magnetic_order": "antiferromagnetic"}, "notes_on_the_results": {"notes": ["By Löwdin's projections, Mn's d orbitals hold 5.64 electrons, and dxy + dx²−y² − (dxz + dyz)/2 − dz² is +0.06, with z along the axis of Vzz. These counts move charge from anions to cations, so they compare only between sites with like neighbours, and to about 0.03 electron. A positive imbalance makes Vzz more positive, but uneven p orbitals, which aren't counted, often outweigh it.", "At Ti and Mo, a coarser mesh of k-points may change the gradient by up to a quarter, or by 0.04 × 10²¹ V/m² where it is small.", "The remaining notes are on the crystal's structure and ground state.", "Another structure of this formula, one built by analogy with a form of Ti₂MoNi, in space group Fm-3m, lies 23 meV per atom below the crystal."]}, "run_times": {"this_property": ["r²SCAN single point with electric field gradients, 2 runs (8 atoms, spin-polarised): 22 s (1,536 k-points) and 32 s (3,240 k-points) on 16 vCPUs (AMD EPYC).", "r²SCAN single point (8 atoms, 676 k-points, spin-polarised): 41 s on 4 vCPUs (Intel Xeon).", "Together these used 17 vCPU-minutes."]}}